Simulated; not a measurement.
{"formula": "K2ReS4", "space_group": "P2_1/m", "property": "Bader charges", "method": {"name": "r²SCAN+rVV10, with Bader's analysis of the density", "program": "our DFT code", "known_error": "In our tests on over 100 crystals, our DFT code's and VASP's mean charges of an element differed by 0.01 e in the median, and by about 0.3 e at most, in perchlorates, where our DFT code's match a calculation with all the electrons."}, "notes": ["Sites are numbered by element in the order of the structure's list, and are given only where an element's atoms differ by 0.05 e or more.", "A Bader charge is not an oxidation state: in a salt it's usually smaller, and in an alloy it also counts how the atoms share the space.", "Our own script averages the atoms' charges, and gives any maximum of the density on a bond between two like atoms of a non-metal or metalloid to those atoms.", "Electrons between the atoms, as in an electride, count as an atom's unless the density has a maximum there.", "The values leave out spin–orbit coupling.", "The remaining notes are on the crystal's structure and ground state.", "The magnetic orders were compared without spin–orbit coupling, which is strong on Re, and can change which is lowest.", "r²SCAN+rVV10 can give a metal moments that are too large, or that the real one lacks, and can choose the wrong order."], "structure": {"cell": {"a": 6.485, "b": 6.701, "c": 9.249, "beta": 110.4}, "sites": [["K", "2e", 0.1452, 0.25, 0.3947], ["K", "2e", 0.2963, 0.25, 0.9817], ["Re", "2e", 0.6741, 0.25, 0.7722], ["S", "2e", 0.827, 0.25, 0.0244], ["S", "2e", 0.918, 0.25, 0.6593], ["S", "4f", 0.4632, 0.5086, 0.7012]], "relaxed_in": "r²SCAN+rVV10", "starting_structure": "a calculated one from the Alexandria database"}, "values": {"mean_charges_e": {"K": 0.84, "Re": 1.34, "S": -0.75}, "charges_of_unlike_sites_e": {"S1": -0.83, "S2": -0.78, "S3": -0.7}, "mean_basin_volumes_Å3": {"K": 20.9, "Re": 16.6, "S": 32.5}}, "ground_state": {"method": "r²SCAN+rVV10", "program": "our DFT code", "energy_above_hull_meV_per_atom": 43, "magnetic_order": "ferromagnetic"}, "run_times": {"this_property": ["Our DFT code, r²SCAN+rVV10 single point with Bader charges (14 atoms, 240 k-points, spin-polarised): 96 s on 16 vCPUs (Intel Xeon)."]}}